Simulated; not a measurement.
{"formula": "BaPdCuSi2", "space_group": "I-4m2", "property": "Bader charges", "method": {"name": "r²SCAN, with Bader's analysis of the density", "program": "our DFT code", "known_error": "In our tests on over 100 crystals, our DFT code's and VASP's mean charges of an element differed by 0.01 e in the median, and by about 0.3 e at most, in perchlorates, where our DFT code's match a calculation with all the electrons."}, "notes": ["A Bader charge is not an oxidation state: in a salt it's usually smaller, and in an alloy it also counts how the atoms share the space.", "Our own script averages the atoms' charges, and gives any maximum of the density on a bond between two like atoms of a non-metal or metalloid to those atoms.", "Electrons between the atoms, as in an electride, count as an atom's unless the density has a maximum there."], "caution": "The crystal's structure or ground state is in some doubt; see the notes after the results.", "values": {"mean_charges_e": {"Ba": 1.23, "Pd": -0.73, "Cu": -0.13, "Si": -0.18}, "mean_basin_volumes_Å3": {"Ba": 23.4, "Pd": 20.5, "Cu": 15.3, "Si": 19.2}}, "structure": {"cell": {"a": 4.397, "c": 10.089}, "sites": [["Ba", "2a", 0, 0, 0], ["Pd", "2c", 0, 0.5, 0.25], ["Cu", "2d", 0, 0.5, 0.75], ["Si", "4e", 0, 0, 0.368]], "relaxed_in": "r²SCAN", "starting_structure": "a calculated one from the Alexandria database"}, "ground_state": {"method": "r²SCAN", "program": "our DFT code", "energy_above_hull_meV_per_atom": 119, "magnetic_order": "none"}, "notes_on_the_results": {"notes": ["The remaining notes are on the crystal's structure and ground state.", "Started from a learned potential's guess instead, DFT relaxes the crystal into another form, with space group I-4m2 and 20.77 Å³ per atom, which is 9 meV per atom lower, and which the energy above the hull doesn't count."]}, "run_times": {"this_property": ["Our DFT code, r²SCAN single point with Bader charges (5 atoms, 864 k-points): 33 s on 4 vCPUs (Intel Xeon)."]}}